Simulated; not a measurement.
{"formula": "ZnSb2O4", "space_group": "P4_2/mbc", "property": "lattice thermal conductivity", "of": {"temperature_K": 300}, "method": {"name": "the phonons' Boltzmann equation with three-phonon, four-phonon and isotope scattering, and wave-like tunnelling between branches, on forces from r²SCAN", "program": "The DFT code, phono3py 4.13 and FourPhonon 1.3, with our own scripts for the force constants", "known_error": "In our test of r²SCAN near 300 K on 44 crystals that are bonded in three dimensions, it lay typically 13% above single crystals' measured values and 50% above polycrystals', and one in ten was off by a factor of 2."}, "notes": ["The conductivity is a mean over directions, for the perfect lattice as it is at 0 K, whether or not that survives to this temperature.", "The force constants were fitted to the forces in 50 randomly displaced supercells, with Born charges found by perturbation theory with r²SCAN.", "The strongest bonds set the cubic forces' share, which says little of a loosely held atom.", "The carriers' medians are weighted by the heat that each mode carries, and that of the free path needn't be the product of the other two. These medians follow whichever modes still carry the heat, so more scattering can raise them.", "Branches are counted from the lowest at each wavevector.", "The phonons' mesh has 225 wavevectors, and a listed mode's share of the heat is that of all its equivalent wavevectors together. The modes nearest Γ also stand for the longer waves that the mesh misses, so their shares, and those of the lowest frequencies, depend on the mesh. The four-phonon rates are sampled at random, so the lifetime and share of a mode that is scattered mostly that way can be far off.", "Tunnelling between branches is in the conductivity, and is left out of the shares of the heat and of the medians.", "The grains' walls are taken to scatter every phonon. The values by axis within one grain have the bulk crystal's tunnelling.", "An element's sites are numbered in the order in which the structure lists them.", "Wavevectors q are in the reciprocal axes of the conventional cell.", "The values leave out spin–orbit coupling.", "The remaining notes are on the crystal's structure and ground state.", "The gap in r²SCAN is typically 20 to 30% too narrow, by our tests."], "caution": "The crystal's structure or ground state is in some doubt; see the notes after the results.", "structure": {"cell": {"a": 8.559, "c": 5.949}, "sites": [["Zn", "4d", 0, 0.5, 0.25], ["Sb", "8h", 0.1633, 0.1782, 0], ["O", "8g", 0.1806, 0.6806, 0.25], ["O", "8h", 0.138, 0.4043, 0]], "relaxed_in": "r²SCAN", "starting_structure": "a measured one from the Crystallography Open Database"}, "values": {"conductivity_W_per_m_K": 2.0, "conductivity_by_axis_W_per_m_K": {"a": 1.6, "b": 1.6, "c": 2.7}, "isotopically_pure_conductivity_W_per_m_K": 2.0, "conductivity_in_100_nm_grains_W_per_m_K": 1.7, "conductivity_by_axis_within_one_100_nm_grain_W_per_m_K": {"a": 1.4, "b": 1.4, "c": 2.4}, "frequency_below_which_heat_is_carried_in_100_nm_grains_cm-1": {"50%": 60, "90%": 333}, "percent_of_heat_by_the_lowest_three_branches_in_100_nm_grains": 46, "lattice_thermal_diffusivity_mm2_per_s": 0.93, "isochoric_heat_capacity_MJ_per_m3_K": 2.15, "heat_carriers": {"median_free_path_nm": 7.9, "median_speed_km_per_s": 1.9, "median_lifetime_ps": 5.0, "percent_of_heat_capacity_that_carries_half_the_heat": 2.2}, "frequency_below_which_heat_is_carried_cm-1": {"50%": 43, "90%": 292}, "percent_of_heat_by_frequency_cm-1": {"0 to 50": 53, "50 to 100": 15, "100 to 150": 9, "150 to 200": 8, "200 to 250": 4, "250 to 300": 2, "300 to 350": 3, "350 to 400": 2, "over 400": 5}, "percent_of_heat_by_branch": {"1": 20, "2": 16, "3": 18, "4": 2, "5": 1, "6": 1, "7 to 84": 42}, "modes_that_carry_the_most_heat": [{"branch": 3, "at": "q = (0, 0, 1/9)", "equivalent_wavevectors": 2, "frequency_cm-1": 29, "speed_km_per_s": 4.5, "lifetime_ps": 32, "percent_of_heat": 4.9}, {"branch": 3, "at": "q = (1/5, 0, 0)", "equivalent_wavevectors": 4, "frequency_cm-1": 25, "speed_km_per_s": 3.1, "lifetime_ps": 21, "percent_of_heat": 4.1}, {"branch": 1, "at": "q = (1/5, 0, 1/9)", "equivalent_wavevectors": 8, "frequency_cm-1": 21, "speed_km_per_s": 2.0, "lifetime_ps": 24, "percent_of_heat": 3.1}, {"branch": 3, "at": "q = (1/5, 0, 1/9)", "equivalent_wavevectors": 8, "frequency_cm-1": 36, "speed_km_per_s": 3.3, "lifetime_ps": 7.3, "percent_of_heat": 2.7}, {"branch": 1, "at": "q = (2/5, 1/5, 1/9)", "equivalent_wavevectors": 16, "frequency_cm-1": 27, "speed_km_per_s": 2.4, "lifetime_ps": 9.7, "percent_of_heat": 2.7}, {"branch": 2, "at": "q = (1/5, 1/5, 1/9)", "equivalent_wavevectors": 8, "frequency_cm-1": 30, "speed_km_per_s": 2.3, "lifetime_ps": 16, "percent_of_heat": 2.4}, {"branch": 2, "at": "q = (1/5, 0, 0)", "equivalent_wavevectors": 4, "frequency_cm-1": 18, "speed_km_per_s": 2.3, "lifetime_ps": 21, "percent_of_heat": 2.3}, {"branch": 1, "at": "q = (2/5, 1/5, 0)", "equivalent_wavevectors": 8, "frequency_cm-1": 26, "speed_km_per_s": 2.7, "lifetime_ps": 11, "percent_of_heat": 2.1}], "heat_capacity_weighted_anharmonic_linewidth_percent_of_frequency": 3.3, "cubic_forces_at_classical_thermal_displacements_percent_of_harmonic": 16, "four_phonon_percent_of_heat_carrying_phonons_scattering": 24, "tunnelling_percent_of_conductivity": 18}, "ground_state": {"method": "r²SCAN", "program": "dft", "energy_above_hull_meV_per_atom": 0, "magnetic_order": "none"}, "notes_on_the_results": {"notes": ["The conductivity would be 33% higher without four-phonon scattering, and 1% lower in the relaxation-time approximation.", "Our own correction for the longest sound waves, which phono3py's mesh samples poorly, gives 9% of the conductivity.", "Tunnelling isn't calculated again for the mean values without four-phonon scattering, with one isotope of each element and in grains, but is held at 0.37 W/(m K).", "By the fitted force constants, the lowest optical mode at Γ is 52 cm⁻¹, moving the atoms mostly along c, with 84% of its kinetic energy on Sb and 13% on O (12% on O1); and the lowest mode of the waves that double the cell, at M, is 23 cm⁻¹, moving the atoms mostly perpendicular to c, with 58% of its kinetic energy on Sb, 27% on Zn and 15% on O. Under 40 cm⁻¹ the fit can be off by tens of cm⁻¹, and can hide a weak instability.", "A separate calculation of its harmonic spectrum, by frozen waves, found no imaginary mode at its own wavevectors.", "The remaining notes are on the crystal's structure and ground state.", "Learned potentials relaxed some other structures of this formula and put them higher, and DFT didn't calculate them, so one may still be lower."]}, "run_times": {"this_property": ["Drawing of randomly displaced supercells: 3 s on 4 vCPUs (AMD EPYC).", "r²SCAN single point, 50 runs: from 9 s (84 atoms, 4 k-points) to 35 s (140 atoms, 4 k-points) on 16 vCPUs (AMD EPYC), summing to 18 min.", "r²SCAN single point, 4 runs (84 atoms, 2 k-points): 18 to 20 s each on 4 vCPUs (AMD EPYC), summing to 78 s.", "r²SCAN DFPT permittivity and Born charges with their ground state (28 atoms, 24 k-points, further k-points of its own for the field's response): 31 s on 16 vCPUs (AMD EPYC).", "phono3py and FourPhonon, phonon Boltzmann transport with three-phonon scattering and randomly sampled four-phonon processes, after a fit of force constants to given forces (28 atoms, 225 three-phonon q-points): 5.8 min on 16 vCPUs (AMD EPYC).", "Together these used 6.4 vCPU-hours."]}}